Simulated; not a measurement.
{"formula": "C6H12N4O6", "space_group": "P2_1/c", "property": "effective masses", "method": {"name": "r²SCAN+rVV10 without spin–orbit coupling or phonons, as the bare bands' conductivity masses, averaged over each edge's carriers at 300 K", "program": "The DFT code and BoltzTraP2 26.3.1"}, "notes": ["A carrier's mass is the harmonic mean over directions.", "The distance to the next band is the least at one k-point, among the states within 0.1 eV of the edge.", "Values are capped at 50 mₑ. A heavier mass is only rough, and the interpolation's noise can make it far too light.", "Coordinates of k are in the reciprocal axes of the conventional cell.", "The remaining notes are on the crystal's structure and ground state.", "In a crystal of molecules, the gap in r²SCAN+rVV10 was typically 35 to 45% narrower than by G₀W₀ in our tests."], "caution": "Some of these results are doubtful; see the notes after them.", "values": {"electron_mass_mₑ": 2.6, "electron_masses_by_direction_mₑ": {"along a": 0.91, "along b": 26, "normal to the ab plane": "over 50"}, "electron_density_of_states_mass_mₑ": 7.3, "effective_density_of_conduction_states_at_300_K_per_cm3": 4.9e+20, "conduction_bottom_at": "zone-boundary point k = (0.5, 0, 0)", "distance_to_the_next_conduction_band_eV": 0.0, "hole_mass_mₑ": 14, "hole_masses_by_direction_mₑ": {"at 16° from the normal to the bc plane": 10, "along b": 11, "at 16° from c": "over 50"}, "hole_density_of_states_mass_mₑ": 14, "effective_density_of_valence_states_at_300_K_per_cm3": 1.3e+21, "valence_top_at": "zone-boundary point k = (0.5, 0, 0)", "distance_to_the_next_valence_band_eV": 0.0}, "structure": {"cell": {"a": 5.857, "b": 7.202, "c": 12.239, "beta": 97.91}, "sites": [["C", "4e", 0.0998, 0.028, 0.0279], ["C", "4e", 0.2624, 0.5474, 0.1296], ["C", "4e", 0.2643, 0.1401, 0.9746], ["H", "4e", 0.0513, 0.5711, 0.9085], ["H", "4e", 0.0784, 0.0991, 0.7304], ["H", "4e", 0.1471, -0.0078, 0.1141], ["H", "4e", 0.416, 0.5639, 0.2906], ["H", "4e", 0.4469, 0.7194, -0.0026], ["H", "4e", 0.4379, 0.1706, 0.3077], ["O", "4e", 0.2328, 0.1773, 0.8755], ["O", "4e", 0.2713, 0.6012, 0.0318], ["O", "4e", 0.4451, 0.1935, 0.0421], ["N", "4e", 0.0829, 0.0528, 0.6528], ["N", "4e", 0.4335, 0.587, 0.211]], "relaxed_in": "r²SCAN+rVV10", "starting_structure": "a measured one from the Crystallography Open Database"}, "ground_state": {"method": "r²SCAN+rVV10", "program": "dft", "energy_above_hull_meV_per_atom": 96, "magnetic_order": "none"}, "notes_on_the_results": {"notes": ["Electrons, whose edge lies at the zone-boundary point k = (0.5, 0, 0): 0.91 mₑ along a, 25.9 along b and 1700 normal to the ab plane, with a harmonic mean of 2.65. Their density-of-states mass, with all bands and valleys, is 7.28 mₑ. At the edge's own wavevector, the next band lies 0.01 eV higher. Among the states within 0.1 eV of the edge, that vertical distance falls to zero.", "Holes, whose edge lies at the zone-boundary point k = (0.5, 0, 0): 10.1 mₑ at 16° from the normal to the bc plane, 11.0 along b and 50 at 16° from c, with a harmonic mean of 14.3. Their density-of-states mass, with all bands and valleys, is 14.2 mₑ. At the edge's own wavevector, the next band lies 0.02 eV lower. Among the states within 0.1 eV of the edge, that vertical distance falls to zero.", "The remaining notes are on the crystal's structure and ground state.", "Its volume ends 7% smaller and its cell's b ends 9% shorter than in the measured structure from which it began. The calculation leaves out thermal and zero-point expansion."], "on_the_method": {"known_error": "We have no test on crystals of molecules or on bands as narrow as its holes', whose masses depend strongly on the functional, and whose real carriers often hop as small polarons."}}, "run_times": {"this_property": ["r²SCAN+rVV10 single point with band energies, 6 runs (56 atoms, 24 k-points): from 9 s (bands at 1 k-point) to 88 s (bands at 320 k-points) on 16 vCPUs (Intel Xeon), summing to 3.9 min.", "BoltzTraP2, band interpolation and Boltzmann transport (56 atoms, 8 bands, 484 irreducible k-points): 3 s on 4 vCPUs (AMD EPYC).", "Together these used 63 vCPU-minutes."]}}